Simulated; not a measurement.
{"formula": "CaHfRuO6", "space_group": "P-31c", "property": "Mössbauer parameters", "of": {"nucleus": "99Ru"}, "method": {"name": "r²SCAN", "program": "dft", "known_error": "In our tests its isomer shifts missed 11 measured ones by 0.06 mm/s on average, of a range of 1.9."}, "notes": ["The parameters are for atoms at rest. Velocities are for the γ ray of 89.4 keV. The coupling is eQVzz, for the excited level's tabulated quadrupole moment Q of +231 mb (Stone, IAEA, INDC(NDS)-0833, 2021).", "The hyperfine field rests on the calculated magnetic order, leaves out its orbital and dipolar parts, which can be as large, and isn't given as a value. In our tests on two oxides, with parallel spins, it was 0.9 and 2.9 times the measured one.", "The isomer shift is against Ru metal, from the density at the nucleus by a straight line that is fitted to the measured shifts of 11 sites. Four of those are complex ions, which we calculated in salts of our own choice. We haven't compared this nucleus's calculated couplings with measured ones.", "Spin–orbit coupling is left out, which can move the gradients at and beside Hf. In our tests it moved some heavy elements' by next to nothing, and Bi's in Bi₂Se₃ by over half.", "The gradients are those of the magnetic state, whose order, uneven filling of the orbitals or slight distortion can give a site a gradient or an asymmetry that the structure's symmetry forbids.", "The gradient at Ru depends on how its open d shell is filled, which spin–orbit coupling, left out here, can change. In our tests on four salts of Fe with nearly degenerate d orbitals, the splittings were mostly 1.6 to 3 times too large.", "The remaining notes are on the crystal's structure and ground state.", "Without a U, r²SCAN can turn an insulating oxide or halide with moments into a metal.", "The magnetic orders were compared without spin–orbit coupling, which is strong on Ru, and can change which is lowest.", "r²SCAN can give a metal moments that are too large, or that the real one lacks, and can choose the wrong order."], "caution": "The crystal's structure or ground state is in some doubt; see the notes after the results.", "values": {"sites": {"Ru": {"isomer_shift_mm_per_s": 0.27, "quadrupole_coupling_mm_per_s": 0.25, "Vzz_1e21_V_per_m2": 3.28, "asymmetry": 0, "Vzz_axis": "along c", "contact_hyperfine_field_T": null}}}, "structure": {"cell": {"a": 5.278, "c": 9.804}, "sites": [["Ca", "2b", 0, 0, 0], ["Hf", "2c", "1/3", "2/3", 0.25], ["Ru", "2d", "2/3", "1/3", 0.25], ["O", "12i", 0.0222, 0.3759, 0.6407]], "relaxed_in": "r²SCAN", "starting_structure": "a calculated one from the Alexandria database"}, "ground_state": {"method": "r²SCAN", "program": "dft", "energy_above_hull_meV_per_atom": 115, "magnetic_order": "ferromagnetic"}, "notes_on_the_results": {"notes": ["At Ru the calculation gives a contact hyperfine field of −37.3 T, counted as positive along the crystal's net spin moment.", "By Löwdin's projections, Ru's d orbitals hold 5.88 electrons, and dxy + dx²−y² − (dxz + dyz)/2 − dz² is +0.04, with z along the axis of Vzz. These counts move charge from anions to cations, so they compare only between sites with like neighbours, and to about 0.03 electron. A positive imbalance makes Vzz more positive, but uneven p orbitals, which aren't counted, often outweigh it.", "The remaining notes are on the crystal's structure and ground state.", "The Ru ions lie on a symmetry axis and, by a rough count from the net moment, may have their d level partly filled. Uniform strains that split it led to no clearly lower state, but no run started from a Jahn–Teller distortion that alternates from ion to ion. So r²SCAN could have missed a gap that needs such a distortion, or an order of the orbitals or charges."]}, "run_times": {"this_property": ["r²SCAN single point with electric field gradients, 2 runs (18 atoms, spin-polarised): 22 s (500 k-points) and 64 s (1,008 k-points) on 16 vCPUs (AMD EPYC).", "r²SCAN single point (18 atoms, 600 k-points, spin-polarised): 40 s on 16 vCPUs (AMD EPYC).", "Together these used 34 vCPU-minutes."]}}